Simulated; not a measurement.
{"material": "Ni₁₃In₉ with Ag on 6 of 13 Ni sites", "family": "alloyed compounds of solder joints and wire bonds", "design": {"compound": "Ni13In9", "pad_additive": "Ag", "pad_percent": 50, "solder_additive": "none", "solder_percent": 30}, "formula": "Ni7Ag6In9", "started_from": "a structure of the plain compound from a list of calculated crystals, which a learned potential may have relaxed", "space_group_of_that_start": "C2/m", "method": "r²SCAN, at 0 K, with the cell and atoms relaxed and without spin–orbit coupling", "check_against_measurements": {"summary": "For plain compounds the change of volume passed its check against diffraction, where differences between two missed by 1.6 percentage points (root mean square, 106 crystals), or 2.1 for those of Fe and Co (19). So did an additive's effect on it in alloys without Fe or Co, missing by 0.8 in 10 series. The heat was compared with calorimetry on 52 crystals, and on 11 additions, whose effects it missed by 3.7 kJ for each mole of atoms, against a bar of 2.5, and the energy above rivals is unchecked.", "properties": {"change of volume": {"bar": "missed, with an error in an additive's effect of 1.01 percentage points in alloys with Fe or Co, the only ones that missed, against a bar of 1 and 1.7 for predicting no change", "least_change_taken_as_resolved": "2.2 percentage points"}, "heat of reaction": {"bar": "missed, with an error in a change of 11 kJ for each mole of atoms, against a bar of 8 and 27 for predicting no change", "least_change_taken_as_resolved": "11.1 kJ/mol of atoms"}}}, "warnings": "The compound is in the lowest of the ordered structures that were tried, which isn't always the one that is known, and it may form only when hot or under pressure. Most measured compounds of Cu, Ni, Fe and Co give out more heat than is calculated, so a positive heat needn't mean that one doesn't form. The rivals are the elements and a list of binary compounds, calculated in the same way, with no solid solutions or ternary compounds. Phonons aren't tested.", "volume_change_on_forming_from_the_solid_elements_percent": -10.62, "heat_of_formation_kJ_per_mole_of_atoms": -6.45, "energy_above_its_rivals_kJ_per_mole_of_atoms": 9.18, "rivals_lowest_mixture_by_shares_of_the_atoms": {"Ag": 0.273, "Ni2In3": 0.455, "NiIn": 0.273}, "largest_move_of_an_atom_on_relaxing_angstrom": 0.42, "largest_strain_of_the_cells_shape_percent": 1.6, "passes_the_test_of_stability": true, "test_of_stability": "On relaxing, no atom moves by over 0.6 Å and the cell's shape strains by at most 12%. The crystal also lies at most 5 kJ for each mole of atoms above its rivals, or, if the compound without additives already lies above its own rivals, at most 5 kJ more than that.", "volume_cubic_angstrom_per_atom": 16.812, "density_g_per_cm3": 9.39, "structure_before_relaxing": {"cell_angstrom": [[7.003, 0.0, 0.0], [-1.5169, 6.8368, 0.0], [-2.7493, -3.4134, 7.7162]], "symbols": ["In", "In", "In", "In", "In", "In", "In", "In", "In", "Ag", "Ag", "Ni", "Ni", "Ni", "Ni", "Ag", "Ni", "Ag", "Ni", "Ni", "Ag", "Ag"], "fractional_positions": [[0.02188, 0.75256, 0.1928], [0.55794, 0.82403, 0.38197], [0.95373, 0.71295, 0.66668], [0.44024, 0.17093, 0.1928], [0.04627, 0.28705, 0.33332], [0.5, 0.5, 0.0], [0.97812, 0.24744, 0.8072], [0.55976, 0.82907, 0.8072], [0.44206, 0.17597, 0.61803], [0.2183, 0.45364, 0.1564], [0.5, 0.5, 0.5], [0.22005, 0.45583, 0.67587], [0.70276, 0.93809, 0.1564], [0.77995, 0.54417, 0.32413], [0.23508, 0.73508, 0.5], [0.241, 0.73935, 0.98035], [0.29724, 0.06191, 0.8436], [0.759, 0.26065, 0.01965], [0.7817, 0.54636, 0.8436], [0.76492, 0.26492, 0.5], [0.0, 0.0, 0.0], [0.0, 0.0, 0.5]]}, "structure_after_relaxing": {"cell_angstrom": [[7.0639, -0.0597, -0.0439], [-1.5881, 6.8491, 0.0393], [-2.793, -3.3557, 7.6625]], "symbols": ["In", "In", "In", "In", "In", "In", "In", "In", "In", "Ag", "Ag", "Ni", "Ni", "Ni", "Ni", "Ag", "Ni", "Ag", "Ni", "Ni", "Ag", "Ag"], "fractional_positions": [[0.00143, 0.73463, 0.18971], [0.55221, 0.84771, 0.38238], [0.97603, 0.68768, 0.65291], [0.47696, 0.17465, 0.18958], [0.01039, 0.31712, 0.35351], [0.51114, 0.50384, -0.00869], [0.98716, 0.2633, 0.79997], [0.52799, 0.81834, 0.80897], [0.45864, 0.1686, 0.63257], [0.2308, 0.4434, 0.16856], [0.50439, 0.50408, 0.50833], [0.23828, 0.43966, 0.6788], [0.7122, 0.93089, 0.16184], [0.75214, 0.56527, 0.31917], [0.24259, 0.74104, 0.49519], [0.24602, 0.73806, 0.98701], [0.28395, 0.07297, 0.84024], [0.75404, 0.25492, 0.01113], [0.7859, 0.53991, 0.83192], [0.75249, 0.26636, 0.50809], [-0.00901, -0.01289, -0.01041], [0.00425, 0.00043, 0.49921]]}, "additives_sites": "One ordered arrangement, the lowest that the learned potential PET-MAD found on relaxing candidates. It also gave the starting volume.", "unused_percentage": "Where the design's additive is \"none\", nothing is added, and the percentage beside it has no effect.", "run_times": ["search of arrangements with the learned potential PET-MAD (22 atoms): 74 s on 16 vCPUs (AMD EPYC).", "r²SCAN relaxation of the cell, 2 runs (22 atoms): 2,247 to 2,395 s each on 16 vCPUs (Intel Xeon).", "r²SCAN bands in the DFT code (22 atoms): 261 s on 16 vCPUs (AMD EPYC)."]}